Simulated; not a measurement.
{"material": "amorphous Al₅₀Y₂₄Zr₁₈Ba₈ oxide", "family": "amorphous high-κ oxides", "design": {"base": "Al", "second": "Zr", "second_percent": 18, "third": "Ba", "third_percent": 8, "fourth": "Y", "fourth_percent": 24, "nitrogen": 0}, "nominal_atomic_percent": {"Al": 19.61, "Ba": 3.14, "O": 60.78, "Y": 9.41, "Zr": 7.06}, "method": "One cell of this glass, which learned potentials quenched from the melt and DFT then relaxed. One cell's values scatter about the glass's. Springs kept the hot anions from pairing. So fast a quench leaves more disorder than a real glass has, and the composition may really crystallise or unmix. VASP then calculated the cells in r²SCAN+rVV10 at one k-point, without spin. A cell counts as relaxed if no force is over 0.15 eV/Å. A learned potential proposes how the ions follow a strain or a field, and directions in which it slides are pinned. That can leave one cell's modulus a fifth too high. The moduli are Voigt's averages, an upper bound. Neighbours are counted within 1.32 times the cation's usual distance to its three nearest anions, and their means are over the cations. The mean bond length averages each kind of bond's median. The formation energy is from the elements' crystals and molecules, whose runs had their own cutoff and k-meshes, with no correction. The electrons' responses are plain r²SCAN's. The spectrum is of independent electrons on a finer mesh, with the empty bands raised by HSE06's shift. Tauc's line is fitted where α is 30,000 to 200,000 per cm, and no gap is given where it ends well below the cells' lowest transitions. The index is at 633 nm, from ε∞ in a finite field, with that spectrum's dispersion.", "check_against_measurements": {"summary": "Against measurements on dense films and bulk glasses of oxides and oxynitrides, this method's mean error, and its root-mean-square error in a change, were: density 1% low and 5% (45 cases); Young's modulus 18% low and 21% (29 cases); index 1% high and 3% (34 cases); dielectric constant κ 3% low and 37% (76 cases); Tauc gap 13% low and 23% (31 cases, and 1 with no value). Over amorphous materials of all sorts, they were 1% high and 2% for 50 bond lengths, and 1% high and 13% for 53 coordination numbers. No formation energy or thermal conductivity was compared.", "properties": {"density": {"bar": "met", "least_change_taken_as_resolved": "12%"}, "Young's modulus": {"bar": "missed, with an error in a change of 21% (23% among films), against a bar of 11% and 64% for predicting no change", "least_change_taken_as_resolved": "26%"}, "refractive index": {"bar": "missed, with an error in a change of 4.1% among films, against a bar of 3.5% and 19% for predicting no change", "least_change_taken_as_resolved": "7%"}, "dielectric constant κ": {"bar": "missed, with an error in a change of 37% (45% among films), against a bar of 15% and 90% for predicting no change", "least_change_taken_as_resolved": "57%"}, "Tauc gap": {"bar": "missed, with an error in a change of 23%, against a bar of 9% and 39% for predicting no change", "least_change_taken_as_resolved": "26%"}, "mean bond length": {"bar": "missed, with an error in a change of 2.7% among films, against a bar of 2% and 22% for predicting no change", "least_change_taken_as_resolved": "4%"}, "mean coordination number": {"bar": "missed, with an error in a change of 13% (15% among films), against a bar of 10% and 69% for predicting no change", "least_change_taken_as_resolved": "17%"}}}, "atoms_in_the_cell": {"Al": 19, "Ba": 3, "O": 59, "Y": 9, "Zr": 7}, "density_g_per_cm3": 4.402, "youngs_modulus_gpa": 107.963, "mean_coordination": 5.526, "mean_bond_length_angstrom": 2.109, "formation_energy_ev_per_atom": -3.49, "static_dielectric_constant": 14.653, "refractive_index": 1.866, "tauc_gap_ev": 5.581, "bulk_modulus_gpa": 99.148, "shear_modulus_gpa": 40.941, "electronic_dielectric_constant": 3.399, "hse06_gap_between_levels_at_gamma_ev": 5.725, "failures": [], "structure_from_the_learned_potential": {"cubic_cell_side_angstrom": 10.775, "positions_angstrom": {"Al": [[7.652, 0.881, 9.226], [7.975, 3.602, 0.341], [2.292, 10.196, 9.706], [0.978, 10.767, 1.439], [2.757, 4.438, 1.112], [10.034, 5.137, 5.181], [0.059, 2.893, 6.648], [4.264, 8.068, 8.799], [9.168, 9.634, 2.779], [5.053, 0.165, 8.645], [0.13, 7.482, 7.356], [7.209, 8.344, 8.048], [5.736, 5.681, 7.31], [3.664, 6.958, 0.849], [4.907, 3.922, 4.902], [5.827, 4.819, 1.839], [5.618, 2.769, 7.681], [1.805, 4.543, 4.201], [9.787, 10.142, 7.334]], "Ba": [[1.104, 7.51, 2.962], [7.865, 2.74, 4.277], [6.292, 10.527, 5.508]], "O": [[4.197, 5.442, 1.64], [2.045, 0.249, 4.881], [6.389, 0.13, 10.152], [10.438, 3.445, 8.354], [7.737, 8.197, 9.666], [1.754, 2.273, 6.97], [4.668, 1.964, 9.034], [10.375, 6.826, 0.793], [5.544, 2.588, 5.868], [6.431, 8.048, 4.66], [9.16, 0.022, 8.958], [3.746, 8.872, 4.732], [2.684, 6.062, 4.502], [3.605, 8.086, 2.195], [0.938, 4.521, 5.865], [1.081, 9.613, 0.116], [1.946, 4.897, 8.648], [6.264, 3.505, 0.76], [2.613, 0.487, 1.811], [3.382, 3.184, 0.097], [4.997, 5.483, 5.718], [2.156, 6.054, 0.458], [5.381, 10.412, 1.952], [3.975, 10.513, 10.086], [3.186, 3.586, 4.947], [8.356, 5.624, 4.424], [8.742, 3.783, 1.96], [6.687, 6.374, 1.837], [3.983, 3.77, 7.531], [6.584, 4.25, 7.945], [1.727, 1.077, 9.359], [4.326, 6.564, 7.901], [4.457, 0.976, 4.132], [10.603, 1.241, 1.13], [0.055, 5.158, 3.571], [8.268, 2.261, 10.066], [2.067, 3.88, 2.583], [8.284, 9.138, 6.848], [4.693, 7.67, 10.441], [2.761, 8.924, 8.552], [5.594, 9.133, 8.135], [0.091, 9.386, 5.854], [9.868, 6.587, 6.235], [7.167, 6.744, 7.244], [6.64, 1.165, 7.8], [8.874, 4.898, 10.306], [10.274, 6.569, 8.756], [5.769, 4.159, 3.451], [1.757, 7.178, 6.806], [9.163, 8.005, 3.5], [0.193, 9.978, 2.835], [0.742, 3.639, 0.162], [8.742, 0.073, 3.98], [0.057, 2.32, 4.31], [9.297, 3.795, 6.106], [8.516, 9.372, 1.208], [4.002, 0.272, 7.055], [10.087, 1.037, 6.608], [0.023, 9.005, 8.262]], "Y": [[4.763, 1.444, 0.53], [10.455, 1.786, 9.775], [0.057, 3.085, 2.235], [6.418, 8.991, 0.544], [2.373, 9.308, 6.392], [8.779, 6.066, 2.197], [4.654, 6.991, 3.947], [9.816, 8.587, 10.242], [8.74, 4.918, 8.065]], "Zr": [[10.732, 0.365, 4.723], [2.697, 2.94, 8.921], [0.363, 5.433, 10.181], [3.762, 10.23, 3.087], [3.277, 1.647, 5.733], [8.197, 7.478, 5.213], [2.758, 5.408, 6.772]]}}, "structure_relaxed_by_dft": {"cubic_cell_side_angstrom": 10.765, "positions_angstrom": {"Al": [[7.652, 0.897, 9.216], [7.976, 3.609, 0.33], [2.308, 10.189, 9.711], [0.953, 0.001, 1.44], [2.667, 4.401, 1.077], [10.021, 5.127, 5.19], [0.08, 2.892, 6.661], [4.261, 8.057, 8.778], [9.133, 9.611, 2.785], [5.057, 0.164, 8.636], [0.129, 7.499, 7.351], [7.199, 8.331, 8.043], [5.733, 5.663, 7.274], [3.659, 6.923, 0.835], [4.896, 3.897, 4.872], [5.776, 4.785, 1.818], [5.616, 2.778, 7.678], [1.807, 4.544, 4.207], [9.774, 10.136, 7.336]], "Ba": [[1.116, 7.512, 2.972], [7.854, 2.731, 4.272], [6.271, 10.505, 5.508]], "O": [[4.148, 5.398, 1.619], [2.024, 0.234, 4.879], [6.389, 0.158, 10.144], [10.47, 3.46, 8.374], [7.721, 8.184, 9.662], [1.78, 2.288, 6.982], [4.643, 1.958, 8.994], [10.348, 6.828, 0.81], [5.506, 2.576, 5.875], [6.44, 8.057, 4.648], [9.152, 0.026, 8.955], [3.738, 8.854, 4.709], [2.702, 6.057, 4.498], [3.627, 8.078, 2.164], [0.931, 4.516, 5.864], [1.067, 9.625, 0.109], [1.948, 4.919, 8.637], [6.26, 3.515, 0.706], [2.588, 0.476, 1.819], [3.408, 3.179, 0.091], [5.067, 5.461, 5.654], [2.131, 6.066, 0.449], [5.39, 10.426, 1.954], [3.997, 10.482, 10.09], [3.175, 3.584, 4.977], [8.344, 5.61, 4.444], [8.723, 3.794, 1.955], [6.62, 6.35, 1.901], [4.021, 3.848, 7.564], [6.601, 4.249, 7.93], [1.763, 1.087, 9.367], [4.329, 6.595, 7.818], [4.443, 0.969, 4.125], [10.576, 1.26, 1.128], [0.053, 5.161, 3.579], [8.288, 2.268, 10.05], [2.069, 3.862, 2.606], [8.275, 9.13, 6.854], [4.692, 7.615, 10.404], [2.759, 8.917, 8.549], [5.591, 9.13, 8.135], [0.062, 9.356, 5.843], [9.855, 6.568, 6.254], [7.157, 6.741, 7.234], [6.632, 1.165, 7.794], [8.908, 4.883, 10.288], [10.26, 6.603, 8.759], [5.73, 4.037, 3.392], [1.747, 7.18, 6.788], [9.171, 7.985, 3.507], [0.161, 9.972, 2.823], [0.845, 3.672, 0.207], [8.709, 0.052, 4.0], [0.039, 2.31, 4.311], [9.295, 3.778, 6.121], [8.474, 9.333, 1.221], [4.001, 0.248, 7.043], [10.114, 1.036, 6.625], [0.038, 9.02, 8.26]], "Y": [[4.778, 1.46, 0.528], [10.468, 1.774, 9.758], [0.049, 3.095, 2.249], [6.374, 8.993, 0.527], [2.38, 9.291, 6.38], [8.744, 6.081, 2.215], [4.68, 6.984, 3.918], [9.796, 8.587, 10.239], [8.74, 4.931, 8.048]], "Zr": [[10.709, 0.348, 4.723], [2.711, 2.966, 8.918], [0.349, 5.447, 10.169], [3.758, 10.207, 3.069], [3.277, 1.627, 5.718], [8.199, 7.476, 5.227], [2.755, 5.417, 6.768]]}}, "run_times": ["melt and quench on the learned potential PET-MAD-S 1.6 (with VASP's single points, to correct its pressure), 6 runs (97 to 102 atoms): 5,215 to 8,200 s each on 4 vCPUs (AMD EPYC).", "r²SCAN+rVV10 relaxation in VASP, 6 runs (97 to 102 atoms): 290 to 2,021 s each on 16 vCPUs (AMD EPYC, Intel Xeon).", "r²SCAN response to a field in VASP, 4 runs (97 to 102 atoms): 1,228 to 2,127 s each on 16 vCPUs (AMD EPYC, Intel Xeon).", "r²SCAN+rVV10 force constants in VASP, 4 runs (97 to 102 atoms): 372 to 768 s each on 16 vCPUs (AMD EPYC).", "r²SCAN+rVV10 elastic constants in VASP, 6 runs (97 to 102 atoms): 662 to 1,383 s each on 16 vCPUs (AMD EPYC, Intel Xeon).", "HSE06 levels in VASP, 4 runs (97 to 102 atoms): 291 to 417 s each on 16 vCPUs (AMD EPYC).", "r²SCAN optical spectrum in VASP, 4 runs (97 to 102 atoms): 522 to 1,052 s each on 16 vCPUs (AMD EPYC, Intel Xeon)."]}